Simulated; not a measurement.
{"formula": "BaW2O6(TeO3)", "space_group": "Pnma", "property": "Bader charges", "method": {"name": "r²SCAN, with Bader's analysis of the density", "program": "our DFT code", "known_error": "In our tests on over 100 crystals, our DFT code's and VASP's mean charges of an element differed by 0.01 e in the median, and by about 0.3 e at most, in perchlorates, where our DFT code's match a calculation with all the electrons."}, "notes": ["Sites are numbered by element in the order of the structure's list, and are given only where an element's atoms differ by 0.05 e or more.", "A Bader charge is not an oxidation state: in a salt it's usually smaller, and in an alloy it also counts how the atoms share the space.", "Our own script averages the atoms' charges, and gives any maximum of the density on a bond between two like atoms of a non-metal or metalloid to those atoms.", "The values leave out spin–orbit coupling.", "The remaining notes are on the crystal's structure and ground state.", "In a wide-gap oxide of Ti, V, Nb, Ta, Mo or W, the gap in r²SCAN is typically 0 to 15% below the measured edge of absorption, by our tests.", "With spin–orbit coupling a gap in r²SCAN is usually too narrow, so it needn't be nearer the real one than the gap without."], "caution": "The crystal's structure or ground state is in some doubt; see the notes after the results.", "structure": {"cell": {"a": 14.033, "b": 5.594, "c": 9.883}, "sites": [["Ba", "4c", 0.1071, 0.25, 0.0579], ["W", "4c", 0.1721, 0.25, 0.4512], ["W", "4c", 0.4796, 0.25, 0.7702], ["Te", "4c", 0.3681, 0.25, 0.2007], ["O", "4c", 0.0694, 0.25, 0.5691], ["O", "4c", 0.2442, 0.25, 0.2749], ["O", "4c", 0.441, 0.25, 0.5984], ["O", "8d", 0.0825, 0.0016, 0.8078], ["O", "8d", 0.087, 0.002, 0.332], ["O", "8d", 0.2348, 0.0094, 0.5209]], "relaxed_in": "r²SCAN", "starting_structure": "a calculated one from the Materials Cloud three-dimensional crystals database, as copied in the data set Massive Atomic Diversity"}, "values": {"mean_charges_e": {"Ba": 1.7, "W": 3.1, "Te": 2.45, "O": -1.15}, "charges_of_unlike_sites_e": {"O1": -1.17, "O2": -1.24, "O3": -1.09, "O4": -1.26, "O5": -1.13, "O6": -1.04}, "mean_basin_volumes_Å3": {"Ba": 23.0, "W": 9.1, "Te": 17.2, "O": 14.7}}, "ground_state": {"method": "r²SCAN", "program": "our DFT code", "energy_above_hull_meV_per_atom": 0, "magnetic_order": "none"}, "notes_on_the_results": {"notes": ["The remaining notes are on the crystal's structure and ground state.", "The ground state's band edges weren't searched for again with spin–orbit coupling, so its gap with that may be too wide."]}, "run_times": {"this_property": ["Our DFT code, r²SCAN single point with Bader charges (52 atoms, 60 k-points): 35 s on 16 vCPUs (AMD EPYC)."]}}